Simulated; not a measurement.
{"formula": "LiIO3", "space_group": "P6_3", "property": "spin–orbit splittings at the band edges", "method": {"name": "r²SCAN with spin–orbit coupling", "program": "dft", "known_error": "In our tests on 11 semiconductors with no atom heavier than tellurium, r²SCAN's split-off energies were typically 5% under the measured ones (in Carrier and Wei, arXiv:cond-mat/0403409), while its gaps are usually too narrow, and its spin splittings have had only one test against measurement (Sakano et al., arXiv:1205.3005)."}, "notes": ["The bands, and so the gap, were made self-consistent with spin–orbit coupling, with no atom moved.", "Coordinates of k are in the reciprocal axes of the conventional cell.", "The remaining notes are on the crystal's structure and ground state.", "The gap in r²SCAN is typically 20 to 30% too narrow, by our tests."], "values": {"r²SCAN_gap_without_the_coupling_eV": 4.26, "r²SCAN_gap_with_the_coupling_eV": 4.19, "valence_top_at": "near k = (0.21, 0.08, 0)", "conduction_bottom_at": "near k = (0, 0, 0.38)", "valence_spin_splitting_meV": 22, "conduction_spin_splitting_meV": 460, "conduction_spin_splitting_coefficient_α_eV_Å": 1.7}, "measured": ["The measured band gap is 4.43 eV, an indirect gap, at room temperature, taken here to be of the form with space group P6_3 (quoted by Van Troeye et al., Optical Materials, 2014).", "A measured gap includes the effects of vibrations and of spin–orbit coupling, which usually narrow it, and an optical one is lower again by the exciton's binding. Where the gap is indirect, a value that isn't said to be direct or indirect may be the lowest direct gap.", "Measured: band gap 4.0 eV (298 K).", "Measured: optical gap 4.0 eV (single crystal, approximate one-photon absorption edge)."], "structure": {"cell": {"a": 5.477, "c": 5.142}, "sites": [["Li", "2a", 0, 0, 0], ["I", "2b", "1/3", "2/3", 0.0716], ["O", "6c", 0.0956, 0.7551, 0.2376]], "relaxed_in": "r²SCAN", "starting_structure": "a measured one from the Crystallography Open Database"}, "ground_state": {"method": "r²SCAN", "program": "dft", "energy_above_hull_meV_per_atom": 0, "magnetic_order": "none"}, "notes_on_the_results": {"notes": ["Without the coupling, neither edge is a threefold level that lies clear of the other bands, so no split-off energy is given.", "Spins at the valence edge: the band's two branches lie 22 meV apart. The edge is a valley away from the k-points at which time reversal makes them meet, so it has no linear coefficient. Of such points the band comes nearest to the edge at Γ, 53 meV lower, near which its branches part by 2αk, with α of 0.06 eV Å across [0 0 1] and next to nothing along it.", "Spins at the conduction edge: the band's two branches lie 456 meV apart. The edge lies 0.153 Å⁻¹ from A, where time reversal makes them meet, and 140 meV lower than the band there. Near A they part by 2αk, with a linear coefficient α of 1.66 eV Å along [0 0 1] and next to nothing across it. The spins keep mostly to one axis, along [0 0 1]. Their component along it makes up 100% of their squared length, with each direction of k weighted by its splitting squared. Rashba's pattern makes up 0% of the spins' squared length, with the same weights."]}, "run_times": {"this_property": ["r²SCAN+SOC single point with band energies (10 atoms, 5×5×5 k-mesh, with a search for the band edges over many further k-points): 14 s on 16 vCPUs (AMD EPYC)."]}}